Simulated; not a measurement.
{"formula": "C2H6N6", "space_group": "P2_1/c", "property": "electric field gradients and quadrupole couplings", "method": {"name": "r²SCAN+rVV10", "program": "dft", "known_error": "In our tests on 74 crystals, 83 quadrupole couplings of various elements lay typically 10% from the measured ones, and within 25% four times in five, though small ones can be far off."}, "notes": ["The gradients are for atoms at rest. Vzz is the tensor's principal value of largest size. A coupling is the size of eQVzz/h, for the isotope's tabulated quadrupole moment Q (Stone, IAEA, INDC(NDS)-0833, 2021). A site's number counts its element's sites in the structure's order.", "Our tests had no ²H, and no ¹⁴N in a molecule. Where water or a CH₃, NH₃ or NH₄ group turns, a measured coupling is an average, and can be far smaller.", "The remaining notes are on the crystal's structure and ground state.", "In a crystal of molecules, the gap in r²SCAN+rVV10 was typically 35 to 45% narrower than by G₀W₀ in our tests."], "caution": "Some of these results are doubtful; see the notes after them.", "structure": {"cell": {"a": 3.567, "b": 12.987, "c": 9.886, "beta": 95.29}, "sites": [["C", "4e", -0.0357, 0.0774, 0.1292], ["C", "4e", 0.3006, 0.7115, 0.238], ["H", "4e", 0.1142, 0.1356, 0.0755], ["H", "4e", 0.1725, 0.0094, 0.6361], ["H", "4e", 0.2042, 0.0614, 0.4065], ["H", "4e", 0.1476, 0.0117, 0.1528], ["H", "4e", 0.2806, 0.5519, 0.4364], ["H", "4e", 0.3735, 0.7375, 0.0232], ["N", "4e", 0.079, 0.5645, 0.1198], ["N", "4e", 0.1443, 0.6183, 0.2432], ["N", "4e", 0.385, 0.7259, 0.8442], ["N", "4e", 0.4002, 0.7411, 0.6257], ["N", "4e", 0.4544, 0.148, 0.8369], ["N", "4e", 0.4665, 0.1405, 0.708]], "relaxed_in": "r²SCAN+rVV10", "starting_structure": "a measured one from the Crystallography Open Database"}, "values": {"sites": {"C1": {"Vzz_1e21_V_per_m2": 3.54, "asymmetry": 0.07}, "C2": {"Vzz_1e21_V_per_m2": -1.32, "asymmetry": 0.59}, "H1": {"Vzz_1e21_V_per_m2": 2.7, "asymmetry": 0.06, "isotope": "2H", "quadrupole_coupling_size_MHz": 0.187, "highest_NQR_line_MHz": 0.143}, "H2": {"Vzz_1e21_V_per_m2": 3.07, "asymmetry": 0.19, "isotope": "2H", "quadrupole_coupling_size_MHz": 0.212, "highest_NQR_line_MHz": 0.169}, "H3": {"Vzz_1e21_V_per_m2": 3.43, "asymmetry": 0.18, "isotope": "2H", "quadrupole_coupling_size_MHz": 0.237, "highest_NQR_line_MHz": 0.189}, "H4": {"Vzz_1e21_V_per_m2": 2.73, "asymmetry": 0.09, "isotope": "2H", "quadrupole_coupling_size_MHz": 0.189, "highest_NQR_line_MHz": 0.146}, "H5": {"Vzz_1e21_V_per_m2": 2.73, "asymmetry": 0.09, "isotope": "2H", "quadrupole_coupling_size_MHz": 0.189, "highest_NQR_line_MHz": 0.146}, "H6": {"Vzz_1e21_V_per_m2": 2.22, "asymmetry": 0.18, "isotope": "2H", "quadrupole_coupling_size_MHz": 0.153, "highest_NQR_line_MHz": 0.122}, "N1": {"Vzz_1e21_V_per_m2": -12.1, "asymmetry": 0.8, "Vzz_axis": "at 62° to the line to its nearest atom, an H", "isotope": "14N", "quadrupole_coupling_size_MHz": 5.96, "highest_NQR_line_MHz": 5.67}, "N2": {"Vzz_1e21_V_per_m2": -13.3, "asymmetry": 0.29, "Vzz_axis": "at 89° to its shortest bond (to C)", "isotope": "14N", "quadrupole_coupling_size_MHz": 6.57, "highest_NQR_line_MHz": 5.4}, "N3": {"Vzz_1e21_V_per_m2": 7.41, "asymmetry": 0.67, "Vzz_axis": "at 47° to its shortest bond (to C)", "isotope": "14N", "quadrupole_coupling_size_MHz": 3.66, "highest_NQR_line_MHz": 3.36}, "N4": {"Vzz_1e21_V_per_m2": -6.26, "asymmetry": 0.96, "Vzz_axis": "at 89° to the line to its nearest atom, an H", "isotope": "14N", "quadrupole_coupling_size_MHz": 3.09, "highest_NQR_line_MHz": 3.07}, "N5": {"Vzz_1e21_V_per_m2": -8.6, "asymmetry": 0.81, "Vzz_axis": "at 45° to its shortest bond (to N)", "isotope": "14N", "quadrupole_coupling_size_MHz": 4.25, "highest_NQR_line_MHz": 4.05}, "N6": {"Vzz_1e21_V_per_m2": -9.16, "asymmetry": 0.45, "Vzz_axis": "at 53° to its shortest bond (to N)", "isotope": "14N", "quadrupole_coupling_size_MHz": 4.53, "highest_NQR_line_MHz": 3.9}}}, "ground_state": {"method": "r²SCAN+rVV10", "program": "dft", "energy_above_hull_meV_per_atom": 285, "magnetic_order": "none"}, "notes_on_the_results": {"notes": ["By Löwdin's projections, N1's p orbital along the axis of Vzz holds 1.79 electrons, and the two across it 1.17 each on average; N2's p orbital along the axis of Vzz holds 1.66 electrons, and the two across it 1.11 each on average; N6's p orbital along the axis of Vzz holds 1.48 electrons, and the two across it 1.06 each on average. These counts move charge from anions to cations, so they compare only between sites with like neighbours, and to about 0.03 electron. In our tests such counts followed large changes of a gradient, but not always those of about 10%.", "Where the asymmetry is near 1, Vzz's sign and axis say little.", "The remaining notes are on the crystal's structure and ground state.", "Its volume ends 7% smaller and its cell's a ends 8% shorter than in the measured structure from which it began. The calculation leaves out thermal and zero-point expansion."]}, "run_times": {"this_property": ["r²SCAN+rVV10 single point with electric field gradients (56 atoms, 84 k-points): 20 s on 16 vCPUs (Intel Xeon).", "r²SCAN+rVV10 single point (56 atoms, 84 k-points): 13 s on 16 vCPUs (AMD EPYC).", "Together these used 8.8 vCPU-minutes."]}}